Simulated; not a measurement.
{"formula": "C6H10Br4FeN2", "space_group": "P2_1/m", "property": "Bader charges", "method": {"name": "r²SCAN+rVV10, with Bader's analysis of the density", "program": "our DFT code", "known_error": "In our tests on over 100 crystals, our DFT code's and VASP's mean charges of an element differed by 0.01 e in the median, and by about 0.3 e at most, in perchlorates, where our DFT code's match a calculation with all the electrons."}, "notes": ["Sites are numbered by element in the order of the structure's list, and are given only where an element's atoms differ by 0.05 e or more.", "A Bader charge is not an oxidation state: in a salt it's usually smaller, and in an alloy it also counts how the atoms share the space.", "Our own script averages the atoms' charges, and gives any maximum of the density on a bond between two like atoms of a non-metal or metalloid to those atoms.", "The remaining notes are on the crystal's structure and ground state.", "Without a U, the gap in r²SCAN+rVV10 of a compound with moments on an open d shell can be several times too narrow.", "r²SCAN+rVV10 can choose the wrong magnetic order, or give one to a crystal that really has none."], "values": {"mean_charges_e": {"N": -1.31, "H": 0.16, "Fe": 1.3, "C": 0.33, "Br": -0.57}, "charges_of_unlike_sites_e": {"H1": 0.06, "H2": 0.08, "H3": 0.05, "H4": 0.48, "H5": 0.14, "C1": 0.5, "C2": 0.0, "C3": 0.49, "Br1": -0.57, "Br2": -0.54, "Br3": -0.59}, "mean_basin_volumes_Å3": {"N": 13.6, "H": 5.6, "Fe": 12.6, "C": 9.1, "Br": 38.2}}, "structure": {"cell": {"a": 6.499, "b": 13.964, "c": 6.681, "beta": 91.95}, "sites": [["N", "4f", 0.1449, 0.016, 0.1442], ["H", "4f", 0.0448, 0.1744, 0.3486], ["H", "4f", 0.2259, 0.6545, 0.6736], ["H", "4f", 0.0658, 0.5785, 0.5243], ["H", "4f", 0.2553, 0.0272, 0.2533], ["H", "4f", 0.3384, 0.5751, 0.9875], ["Fe", "2e", 0.308, 0.25, 0.7955], ["C", "4f", 0.043, 0.5586, 0.8389], ["C", "4f", 0.0758, 0.6201, 0.6631], ["C", "4f", 0.1881, 0.5422, 0.9873], ["Br", "2e", 0.4257, 0.25, 0.1326], ["Br", "2e", 0.9479, 0.25, 0.8033], ["Br", "4f", 0.4203, 0.1086, 0.6323]], "relaxed_in": "r²SCAN+rVV10", "starting_structure": "a measured one from the Crystallography Open Database"}, "ground_state": {"method": "r²SCAN+rVV10", "program": "our DFT code", "energy_above_hull_meV_per_atom": 163, "magnetic_order": "antiferromagnetic"}, "notes_on_the_results": {"notes": ["The remaining notes are on the crystal's structure and ground state.", "Its volume ends 8% smaller than in the measured structure from which it began. The calculation leaves out thermal and zero-point expansion."]}, "run_times": {"this_property": ["Our DFT code, r²SCAN+rVV10 single point with Bader charges (92 atoms, 84 k-points, spin-polarised): 4.0 min on 16 vCPUs (AMD EPYC)."]}}